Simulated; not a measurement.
{"material": "amorphous SiO₂/largely crystalline HfO₂ with an oxide layer of 75% Al and 25% Li", "family": "dipole layers between amorphous silica and largely crystalline hafnia", "design": {"dopant": "Al", "codopant": "Li", "share": 25}, "added_cations_1e14_per_cm2": {"Al": 5.44, "Li": 1.81}, "method": "Learned potentials made this structure. NEP89 quenched the two films, and PET-MAD relaxed them, and then, with every mass set to 25 u, melted the middle of the stack at 5000 K, held it at 3200 K for 4.5 ps, cooled it to 1400 K in 9 ps and then to 100 K, and relaxed it. r²SCAN at 500 eV (PAW, Γ point, dipole correction) then relaxed it for up to 12 steps, towards 0.12 eV/Å. Atoms tagged 0 stayed where the potentials put them, and those tagged 2 moved as one body. The undoped stacks' and crystalline oxides' values were calculated beforehand in the DFT code, with the same PAW files. A threshold shift is the vacuum step of a blank, which is the same stack with a layer of HfO₂, less this stack's.", "check_against_measurements": "This method missed its check: for six elements, differences between mean shifts were 0.32 V off, where 0.25 was allowed and predicting no change gives 0.44. That supports a large change's direction, and not its size. The other quantities are unchecked. Measured with Al alone, in other stacks: +40 mV for each 10¹⁴/cm² (Suarez-Segovia et al., IEEE Electron Device Letters), and +0.12 V for 0.56 nm of its oxide (Zheng et al., IEEE Transactions on Electron Devices, 2022). No measured shift was compared for Li.", "limits": "There is no silicon channel, gate metal or fixed charge, and the layer was put at the interface by hand. The potentials have no explicit long-range electrostatics. PET-MAD's energies favour large dipoles more than r²SCAN's do, so it probably exaggerates differences between layers. The slab's free faces can set its gap. The melt's height is fixed by an assumed volume for each oxide, which the added thickness mostly repeats.", "note": "This is one small glass. Its step scatters from glass to glass by 0.6 to 1.2 V, depending on the layer, so only the mean of many is a prediction. A state's shares are as the DFT code divides it among the atoms, and another division would give other shares.", "zero_of_the_shifts": "The blank only adds HfO₂ to HfO₂, which should shift nothing, yet its vacuum step lies 0.26 ± 0.05 V from that of the stack with no layer, for an unknown cause. So the zero of these shifts is unsure by about that much, and those from the blank were mostly more negative than the measured ones.", "threshold_shift_of_all_cells_V": {"mean": -0.305, "standard_error": 0.081, "cells": 128, "mean_from_the_stack_with_no_layer": -0.041}, "r2SCAN": {"vacuum_step_hafnia_less_silica_eV": -1.944, "slab_gap_eV": 3.762, "highest_filled_state_shares": {"O": 0.95, "Si": 0.04, "Hf": 0.0, "Al": 0.01, "Li": 0.0}, "lowest_empty_state_shares": {"O": 0.39, "Si": 0.0, "Hf": 0.61, "Al": 0.0, "Li": 0.0}, "threshold_shift_V": 1.028, "largest_force_left_eV_per_angstrom": 1.788, "dopants": {"Al": {"effective_coordination_number": 3.77, "oxygen_bond_angstrom": 1.752, "share_of_its_oxygens_on_Si": 0.62, "share_of_its_oxygens_on_Hf": 0.38}, "Li": {"effective_coordination_number": 3.59, "oxygen_bond_angstrom": 2.063, "share_of_its_oxygens_on_Si": 1.0, "share_of_its_oxygens_on_Hf": 0.0}}, "Si_O_Si_bridges": 41, "oxygens_on_one_Si": 14, "O_O_bonds": 0}, "structure_from_the_learned_potentials": {"cell_angstrom": [10.5, 10.5, 29.0], "elements": "O O O O O O O O O O Si O O Si O Si O Si Si Si O O Si O Si Si O O O O O O O O O Si Si Si Si O O O O Si Si Si Si O O O O O O Si O Si Si Si O Si Si O O O Si O O O O O O O O O Hf O O Hf O O O O Hf Hf O Hf Hf O O O O O O O Hf Hf Hf O O O Hf O O O O Hf O O O O O Hf Hf O O O O Hf O O O Hf Hf O O Hf Hf O O O Hf O Hf O O Hf Hf O Hf O Hf O O O Al O O Al Li Al O Al O O Li O O O O Al O Al", "tags": "111111010110011001101100110001111110100000001100101011010100010101000000212212122222111121121111122112211112221212222211212122112222211111212211111111111111111111", "positions_angstrom": [[0.956, 3.846, 14.843], [6.625, 1.382, 14.626], [9.849, 0.477, 13.278], [1.488, 2.17, 11.876], [10.247, 4.098, 10.858], [10.265, 5.772, 13.471], [4.453, 9.65, 7.114], [6.377, 4.202, 13.999], [8.537, 1.467, 6.666], [9.143, 6.55, 11.303], [2.619, 5.964, 11.819], [7.376, 3.233, 5.353], [0.946, 4.693, 7.355], [3.334, 6.8, 14.817], [5.988, 0.208, 10.974], [6.876, 3.673, 9.276], [5.668, 2.308, 6.878], [4.906, 9.712, 11.652], [1.244, 3.377, 10.832], [7.638, 4.477, 6.394], [7.633, 4.614, 10.356], [6.977, 2.115, 9.672], [7.037, 1.801, 6.138], [3.736, 7.984, 9.173], [0.297, 9.693, 13.678], [10.083, 10.189, 9.919], [4.227, 7.091, 6.767], [0.634, 2.072, 6.946], [2.06, 8.692, 7.248], [7.526, 9.836, 13.203], [2.32, 4.457, 11.366], [4.015, 6.24, 11.017], [7.936, 1.935, 12.381], [8.763, 10.109, 10.955], [0.822, 10.451, 10.797], [10.15, 5.696, 7.378], [10.404, 6.883, 12.322], [1.544, 3.213, 7.684], [5.978, 0.838, 9.525], [6.539, 0.26, 5.761], [0.088, 8.867, 9.08], [5.784, 6.479, 8.743], [7.687, 3.846, 7.892], [4.573, 2.698, 8.004], [6.285, 10.354, 14.226], [4.845, 7.167, 9.988], [0.469, 8.68, 7.498], [9.09, 5.178, 6.253], [5.561, 8.252, 11.031], [5.279, 3.87, 8.918], [5.022, 9.947, 13.237], [10.352, 9.984, 6.722], [1.775, 10.219, 13.362], [8.469, 0.44, 12.392], [9.738, 0.863, 8.853], [10.068, 4.701, 14.694], [5.798, 6.813, 7.136], [9.16, 5.205, 10.348], [4.536, 1.378, 8.96], [9.944, 0.983, 7.252], [3.575, 8.362, 7.584], [5.918, 9.509, 15.542], [6.461, 5.6, 6.307], [0.218, 9.41, 15.252], [6.073, 9.755, 6.977], [3.47, 10.142, 11.172], [9.519, 5.755, 8.872], [6.605, 8.215, 6.825], [3.15, 3.108, 7.343], [6.627, 10.364, 8.393], [1.504, 2.949, 9.272], [10.481, 7.232, 6.981], [4.821, 1.185, 21.83], [10.219, 8.386, 12.867], [1.319, 7.906, 23.219], [1.316, 9.16, 21.636], [0.967, 9.829, 17.772], [6.567, 5.322, 22.119], [1.266, 1.968, 17.993], [1.321, 6.434, 21.832], [6.567, 3.947, 23.589], [8.315, 9.162, 21.637], [10.068, 5.323, 22.119], [4.82, 2.654, 23.221], [6.658, 5.028, 20.003], [1.401, 3.466, 19.53], [10.079, 0.906, 18.385], [10.191, 4.948, 19.879], [8.318, 6.437, 21.829], [8.281, 10.208, 18.034], [2.997, 10.27, 19.881], [1.322, 3.909, 21.639], [10.091, 10.007, 19.958], [3.188, 2.962, 16.28], [3.064, 6.333, 18.316], [1.488, 8.94, 19.532], [3.355, 1.598, 17.589], [3.07, 1.507, 23.647], [3.068, 3.948, 23.598], [3.238, 2.563, 19.494], [8.423, 3.542, 19.578], [10.064, 1.508, 23.646], [3.07, 6.758, 23.647], [8.345, 4.811, 18.057], [8.465, 2.149, 17.989], [6.827, 6.179, 18.195], [1.152, 7.25, 18.371], [6.568, 9.198, 23.595], [8.319, 1.19, 21.821], [4.818, 6.437, 21.828], [6.526, 10.321, 19.988], [10.066, 0.072, 22.12], [4.943, 3.756, 19.491], [6.567, 6.756, 23.646], [10.068, 6.758, 23.645], [4.824, 9.161, 21.634], [4.816, 3.91, 21.638], [3.068, 0.072, 22.119], [3.07, 0.026, 16.311], [10.138, 2.331, 19.887], [1.317, 1.185, 21.836], [4.708, 9.058, 19.448], [4.82, 7.906, 23.219], [8.779, 7.325, 18.571], [3.069, 9.199, 23.588], [8.318, 2.656, 23.215], [6.675, 1.145, 18.348], [6.662, 2.486, 19.867], [8.318, 3.914, 21.633], [6.573, 1.505, 23.644], [8.318, 7.907, 23.22], [10.067, 3.95, 23.591], [6.571, 0.07, 22.119], [3.153, 7.719, 19.858], [3.01, 5.036, 19.954], [10.112, 5.916, 17.967], [8.137, 8.947, 19.526], [4.191, 8.028, 17.651], [1.318, 2.658, 23.224], [6.901, 6.223, 16.279], [3.069, 5.32, 22.124], [10.063, 9.199, 23.592], [6.39, 7.86, 19.322], [5.236, 2.503, 17.851], [4.418, 9.301, 16.387], [4.988, 10.437, 17.905], [2.696, 6.264, 13.416], [7.425, 2.82, 13.864], [0.403, 2.283, 13.605], [2.064, 0.451, 11.803], [4.892, 5.336, 18.168], [2.057, 4.219, 16.128], [8.976, 3.565, 14.389], [2.839, 5.831, 16.062], [7.661, 8.46, 11.612], [1.272, 6.806, 11.434], [2.918, 8.286, 15.38], [9.992, 5.62, 16.034], [1.456, 4.676, 17.826], [1.684, 9.458, 16.131], [4.899, 6.724, 14.571], [6.124, 5.584, 14.91]]}, "structure_after_r2SCAN": {"cell_angstrom": [10.5, 10.5, 29.0], "elements": "O O O O O O O O O O Si O O Si O Si O Si Si Si O O Si O Si Si O O O O O O O O O Si Si Si Si O O O O Si Si Si Si O O O O O O Si O Si Si Si O Si Si O O O Si O O O O O O O O O Hf O O Hf O O O O Hf Hf O Hf Hf O O O O O O O Hf Hf Hf O O O Hf O O O O Hf O O O O O Hf Hf O O O O Hf O O O Hf Hf O O Hf Hf O O O Hf O Hf O O Hf Hf O Hf O Hf O O O Al O O Al Li Al O Al O O Li O O O O Al O Al", "tags": "111111010110011001101100110001111110100000001100101011010100010101000000212212122222111121121111122112211112221212222211212122112222211111212211111111111111111111", "positions_angstrom": [[1.305, 3.2, 14.718], [7.014, 0.883, 14.642], [9.962, 0.138, 13.46], [1.485, 2.102, 11.924], [10.291, 4.014, 10.858], [10.584, 5.338, 13.51], [4.453, 9.65, 7.114], [6.586, 3.734, 14.042], [8.537, 1.467, 6.666], [9.4, 6.427, 11.435], [2.874, 5.646, 11.818], [7.376, 3.233, 5.353], [0.946, 4.693, 7.355], [3.595, 5.911, 14.814], [6.09, 0.182, 10.971], [6.876, 3.673, 9.276], [5.668, 2.308, 6.878], [5.066, 9.648, 11.68], [1.269, 3.272, 10.825], [7.638, 4.477, 6.394], [7.688, 4.614, 10.355], [6.973, 2.122, 9.686], [7.037, 1.801, 6.138], [3.736, 7.984, 9.173], [0.532, 9.463, 13.87], [10.242, 10.22, 9.876], [4.227, 7.091, 6.767], [0.634, 2.072, 6.946], [2.06, 8.692, 7.248], [7.738, 9.448, 13.022], [2.455, 4.297, 11.131], [4.169, 6.149, 10.993], [8.172, 1.64, 12.405], [9.049, 9.943, 10.977], [1.097, 10.567, 10.538], [10.15, 5.696, 7.378], [10.659, 6.613, 12.529], [1.544, 3.213, 7.684], [5.978, 0.838, 9.525], [6.539, 0.26, 5.761], [0.088, 8.867, 9.08], [5.784, 6.479, 8.743], [7.687, 3.846, 7.892], [4.573, 2.698, 8.004], [6.62, 9.901, 14.17], [4.87, 7.162, 9.962], [0.469, 8.68, 7.498], [9.09, 5.178, 6.253], [5.648, 8.213, 10.975], [5.279, 3.87, 8.918], [5.26, 9.706, 13.29], [10.352, 9.984, 6.722], [1.891, 10.031, 13.271], [8.69, 0.146, 12.418], [9.738, 0.863, 8.853], [10.48, 4.181, 14.667], [5.798, 6.813, 7.136], [9.242, 5.154, 10.364], [4.536, 1.378, 8.96], [9.944, 0.983, 7.252], [3.575, 8.362, 7.584], [6.542, 8.852, 15.372], [6.461, 5.6, 6.307], [0.727, 9.384, 15.479], [6.073, 9.755, 6.977], [3.635, 10.146, 11.27], [9.519, 5.755, 8.872], [6.605, 8.215, 6.825], [3.15, 3.108, 7.343], [6.627, 10.364, 8.393], [1.504, 2.949, 9.272], [10.481, 7.232, 6.981], [5.536, -0.184, 21.702], [10.475, 8.037, 13.28], [2.034, 6.538, 23.092], [2.031, 7.792, 21.509], [1.666, 8.569, 17.718], [7.282, 3.953, 21.991], [1.962, 0.717, 17.782], [2.036, 5.066, 21.704], [7.282, 2.578, 23.462], [9.03, 7.794, 21.509], [10.783, 3.955, 21.992], [5.535, 1.286, 23.093], [7.365, 3.72, 19.876], [2.071, 2.168, 19.357], [10.753, -0.367, 18.138], [10.864, 3.61, 19.793], [9.033, 5.069, 21.702], [8.948, 8.95, 17.88], [3.72, 8.972, 19.837], [2.036, 2.54, 21.512], [10.776, 8.744, 19.814], [3.657, 1.864, 15.945], [3.757, 5.104, 18.194], [2.206, 7.68, 19.44], [4.014, 0.544, 17.25], [3.785, 0.138, 23.519], [3.783, 2.579, 23.47], [3.927, 1.299, 19.226], [9.113, 2.264, 19.41], [10.778, 0.14, 23.519], [3.785, 5.39, 23.52], [9.035, 3.572, 17.885], [9.13, 0.911, 17.806], [7.539, 4.968, 18.122], [1.834, 5.956, 18.452], [7.283, 7.83, 23.467], [9.034, -0.179, 21.693], [5.533, 5.068, 21.7], [7.234, 9.064, 19.861], [10.781, -1.296, 21.992], [5.624, 2.5, 19.33], [7.282, 5.387, 23.519], [10.783, 5.389, 23.518], [5.539, 7.793, 21.507], [5.53, 2.541, 21.511], [3.783, -1.296, 21.992], [3.793, -1.175, 16.149], [10.827, 1.022, 19.67], [2.032, -0.184, 21.709], [5.402, 7.807, 19.343], [5.535, 6.538, 23.091], [9.451, 6.041, 18.639], [3.784, 7.831, 23.461], [9.033, 1.288, 23.088], [7.36, -0.082, 18.185], [7.331, 1.213, 19.692], [9.033, 2.546, 21.506], [7.288, 0.137, 23.516], [9.032, 6.538, 23.093], [10.782, 2.581, 23.463], [7.286, -1.299, 21.991], [3.924, 6.43, 19.732], [3.702, 3.725, 19.802], [10.794, 4.725, 17.968], [8.835, 7.735, 19.413], [4.728, 6.914, 17.446], [2.033, 1.289, 23.096], [7.464, 5.532, 16.273], [3.784, 3.951, 21.996], [10.778, 7.831, 23.464], [7.065, 6.617, 19.211], [5.915, 1.314, 17.634], [5.243, 8.263, 16.378], [5.694, 9.215, 17.834], [3.234, 5.351, 13.331], [7.7, 2.417, 13.935], [0.377, 1.926, 13.554], [2.171, 0.404, 11.788], [5.59, 4.126, 18.04], [2.563, 3.175, 15.909], [9.294, 3.129, 14.388], [3.435, 4.737, 15.986], [7.879, 8.266, 11.415], [1.595, 6.647, 11.755], [2.623, 7.136, 15.178], [10.55, 4.984, 16.062], [2.05, 3.433, 17.665], [2.185, 8.553, 16.04], [5.188, 6.276, 14.833], [6.453, 5.102, 14.989]]}, "run_times": ["melt and quench of 2 cells with the learned potential PET-MAD, 64 runs (162 atoms): 2,732 to 5,122 s each on 4 vCPUs (AMD EPYC, Intel Xeon).", "r²SCAN relaxation, 128 runs (162 atoms): 128 to 1,038 s each on 16 vCPUs (AMD EPYC, Intel Xeon).", "HSE06 single point, 4 runs (162 atoms): 562 to 957 s each on 16 vCPUs (AMD EPYC, Intel Xeon)."]}